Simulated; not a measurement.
{"formula": "LiCuCO3", "space_group": "P2_1/c", "property": "point defect", "of": {"defect": "Cu on Li's site"}, "method": {"name": "HSE06 supercell at one k-point, with the atoms held where r²SCAN left them after a search in PBEsol, and corrected for its size", "program": "VASP 6.6.1, with our DFT code for the band gap and the permittivities, and pydefect 0.10.1 for the correction", "known_error": "This sort of defect wasn't checked systematically, but donors' levels deeper than 0.1 eV were 0.3 eV from measured ones on average, and anion vacancies' 0.5 eV; it binds localised holes less deeply than our study in r²SCAN, by up to 2 eV in the widest gaps."}, "notes": ["Charges from +2 to −2 were calculated, in a supercell of 144 atoms whose images lie 9.3 Å apart. There, at one mean-value k-point, away from Γ, VASP relaxed 17 defect structures with PBEsol, and then, with r²SCAN, the best at each charge that the defect held. A relaxation stops, often at its first step in the second functional, once it is predicted to gain under 4 meV more in the first or 8 meV in the second, and that gain is counted. One that runs out of steps may have up to 50 meV left. The size correction (after Kumagai and Oba) uses a static permittivity of 6.3 to 9.9 by axis.", "VASP then ran HSE06 on four of the defect's structures and on the perfect cell, with the atoms held. Those are the states that were stable in r²SCAN or might become so, with any other spin that lay lowest in PBEsol but that neither of the two could hold, and the hybrid hasn't tested any other charge. The valence-band top is the perfect cell's highest level, moved by r²SCAN's step from its k-point to the true top, and the gap of 3.6 eV is HSE06's by our DFT code.", "An electron that might trap itself beside it wasn't sought.", "The remaining notes are on the crystal's structure and ground state.", "r²SCAN binds monovalent Cu in oxides too weakly against divalent Cu and the metal, by about 0.1 eV for each Cu atom in our test against measurement. So it makes Cu₂O unstable against CuO and Cu, though the real one is stable.", "r²SCAN puts Cu's and Ag's filled d levels too high, so such a compound's gap is typically 0.8 to 1.5 eV too narrow, and can close."], "caution": "Some of these results are doubtful; see the notes after them.", "structure": {"cell": {"a": 4.636, "b": 3.035, "c": 16.637, "beta": 95.21}, "sites": [["Li", "4e", 0.1754, 0.2492, 0.0609], ["Cu", "4e", 0.2976, 0.67, 0.7225], ["C", "4e", 0.2844, 0.17, 0.3831], ["O", "4e", 0.142, -0.0033, 0.3202], ["O", "4e", 0.1524, 0.2425, 0.445], ["O", "4e", 0.4417, 0.7386, 0.6177]], "relaxed_in": "r²SCAN", "starting_structure": "a calculated one from the Alexandria database"}, "values": {"stable_charges": null, "transition_levels": null}, "ground_state": {"method": "r²SCAN", "program": "our DFT code", "energy_above_hull_meV_per_atom": 35, "magnetic_order": "none"}, "notes_on_the_results": {"notes": ["Its levels in HSE06 aren't settled, since the study in r²SCAN, with self-interaction taken out, traps a hole on it, and the hybrid binds it less than that study does, and by under 0.6 eV if at all, on a structure from that study.", "Counting from the valence-band top, the study from r²SCAN's energies, in the same gap, has (+1/0) at 1.11 eV; (0/−2) at 2.50 eV. That study's energy at a charge of +1 isn't plain r²SCAN's, whose self-interaction tends to spread a carrier. The trapped hole's energy is taken from its orbital, as calculated in the same structure without that carrier.", "These further numbers aren't settled. By HSE06's own states, at +1, 0, −1 and −2, (+1/0) lies 0.30 eV above the valence-band top, and (0/−2) lies 0.99 eV below the conduction-band bottom.", "The remaining notes are on the crystal's structure and ground state.", "Learned potentials relaxed some other structures of this formula and put them higher, and DFT didn't calculate them, so one may still be lower."]}, "run_times": {"this_property": ["Our DFT code, r²SCAN single point (24 atoms, 40 k-points): 17 s on 4 vCPUs (Intel Xeon).", "Our DFT code, HSE06 single point with band energies (24 atoms, 50 k-points, bands at 1 k-point): 60 s on 16 vCPUs (AMD EPYC).", "Our DFT code, r²SCAN single point with band energies (24 atoms, 100 k-points, bands at 4 k-points): 6 s on 16 vCPUs (AMD EPYC).", "Our DFT code, r²SCAN DFPT Γ-point phonons, permittivity and Born charges with their ground state (24 atoms, 70 k-points, further k-points of its own for the field's response): 49 s on 16 vCPUs (AMD EPYC).", "pydefect, finite-size charge corrections, 25 runs: 2 to 6 s each on 4 vCPUs (AMD EPYC), summing to 1.7 min.", "Its runs, timed or not, include those on the perfect crystal, and the semilocal search for the defect's structures."]}}